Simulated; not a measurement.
{"formula": "BeSiAsP", "space_group": "Cc", "property": "spin–orbit splittings at the band edges", "method": {"name": "r²SCAN with spin–orbit coupling", "program": "dft", "known_error": "In our tests on 11 semiconductors with no atom heavier than tellurium, r²SCAN's split-off energies were typically 5% under the measured ones (in Carrier and Wei, arXiv:cond-mat/0403409), while its gaps are usually too narrow, and its spin splittings have had only one test against measurement (Sakano et al., arXiv:1205.3005)."}, "notes": ["The bands, and so the gap, were made self-consistent with spin–orbit coupling, with no atom moved.", "Coordinates of k are in the reciprocal axes of the conventional cell.", "The remaining notes are on the crystal's structure and ground state.", "The gap in r²SCAN is typically 20 to 30% too narrow, by our tests."], "structure": {"cell": {"a": 7.389, "b": 7.39, "c": 6.372, "beta": 125.22}, "sites": [["Be", "4a", 0, 0.133, 0], ["Si", "4a", 0.0134, 0.3807, 0.4999], ["As", "4a", 0.124, 0.1164, 0.7501], ["P", "4a", 0.1392, 0.3685, 0.2499]], "relaxed_in": "r²SCAN", "starting_structure": "a calculated one from the Open Quantum Materials Database"}, "values": {"r²SCAN_gap_without_the_coupling_eV": 1.35, "r²SCAN_gap_with_the_coupling_eV": 1.3, "valence_top_at": "near k = (0, 0.01, 0)", "conduction_bottom_at": "near k = (0.07, 0.07, 0.47)", "valence_split_off_energy_eV": 0.17, "valence_spin_splitting_meV": 1, "valence_spin_splitting_coefficient_α_eV_Å": 0.12, "conduction_spin_splitting_meV": 7}, "ground_state": {"method": "r²SCAN", "program": "dft", "energy_above_hull_meV_per_atom": 4, "magnetic_order": "none"}, "notes_on_the_results": {"notes": ["Without the coupling, the valence edge at Γ has three levels within 47 meV. With it, the second pair of levels there lies 34 meV lower than the first, and the third 194 meV lower. That fits one threefold level which the crystal field has split, with a split-off energy of 174 meV, though the levels' orbitals weren't examined.", "Without the coupling, the conduction edge isn't a threefold level that lies clear of the other bands, so it gets no split-off energy.", "Spins at the valence edge: the band's two branches lie 1.1 meV apart. The edge lies 0.004 Å⁻¹ from Γ, where time reversal makes them meet, and under 1 meV higher than the band there. Near Γ they part by 2αk, with a linear coefficient α of 0.12 eV Å along [0 1 0], 0.08 roughly along [1 0 3], and next to nothing at right angles to both. The spins mix Rashba's pattern with Dresselhaus's. Their component along any one axis makes up at most 81% of their squared length, with each direction of k weighted by its splitting squared. But the spin–orbit field that splits the branches keeps less to one axis than the spins do, since they follow it more fully along some axes than along others. The field's share, which is the largest α² over the sum of α² along α's three principal axes, is 70%, and counts as the overall share.", "Spins at the conduction edge: the band's two branches lie 6.7 meV apart. The edge lies 0.078 Å⁻¹ from the zone-boundary point k = (0, 0, 0.5), where time reversal makes them meet, and 7.8 meV lower than the band there. That is more than the splitting, so the edge has been moved by something else, and no Rashba coefficient describes it."]}, "run_times": {"this_property": ["r²SCAN+SOC single point with band energies (8 atoms, 75 k-points, with a search for the band edges): 43 s on 16 vCPUs (AMD EPYC)."]}}